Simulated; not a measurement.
{"formula": "C13H14N2O6S", "space_group": "P-1", "property": "relaxed structure and formation energy", "method": {"name": "r²SCAN+rVV10", "program": "dft", "known_error": "On molecular and organic crystals with hydrogen in our tests, none with a Hubbard U, it put 14 formation energies 0.1 eV per atom below their measured enthalpies, and made volumes 5% too small, on average. Its competing phases and elements may have used any of our builds. Put on one zero, their energies agreed within 0.13 meV per atom in nine of ten, but about one magnetic run in fifty ended in another state."}, "notes": ["The hull is built from a list of measured and predicted phases of these elements, in the same method. Most of those were relaxed by a learned potential and then loosely by DFT, which in a few left the potential's cell as it was.", "The formation energy leaves out zero-point energy, which matters with so much hydrogen, and in our tests those of compounds rich in N–H bonds lay 0.06 to 0.19 eV per atom below their measured enthalpies.", "The cohesive energy is relative to free atoms, and not to free molecules.", "An organic compound can lie far above the hull and still keep, since its bonds change only over high barriers.", "The groups are judged by their atoms' distances, and leave out bonds to metals.", "A label such as C1 counts that element's sites, in the structure's order.", "The formation energy is relative to graphite, H₂ molecules, O₂ molecules, N₂ molecules and orthorhombic S₈.", "Our list of phases has no other structure of this formula, so none was compared.", "In a crystal of molecules, the gap in r²SCAN+rVV10 was typically 35 to 45% narrower than by G₀W₀ in our tests."], "values": {"formation_energy_eV_per_atom": -0.415, "energy_above_hull_meV_per_atom": 169, "cohesive_energy_eV_per_atom": 4.93, "band_gap_eV": 3.52, "gap_is_direct": false, "least_direct_gap_eV": 3.57, "density_g_per_cm3": 1.7, "volume_Å3_per_atom": 8.84, "magnetic_order": "none", "covalent_groups_of_non_metals_per_formula_unit": {"C6H10N2": 1, "C7H4O6S": 1}, "dimensions_of_bonding": 0, "is_polar": false, "nearest_neighbours_Å": {"H–O": 1.01, "H–N": 1.03, "C–H": 1.08, "C–O": 1.25, "C–C": 1.38, "O–S": 1.47}, "neighbours": {"C1 and C13": "2 C at 1.39 Å and 1 N at 1.45 to 1.46 Å", "C2, C3, C4, C5, C8, C9 and C11": "1 H at 1.08 Å and 2 C at 1.38 to 1.40 Å (C–C–C 119 to 121°)", "C6": "1 O at 1.34 Å and 2 C at 1.40 and 1.41 Å", "C7": "2 C at 1.39 and 1.40 Å (120° apart) and 1 S at 1.76 Å", "C10": "2 O at 1.25 and 1.28 Å (124° apart) and 1 C at 1.49 Å", "C12": "3 C (1 at 1.39, 1 at 1.41 and 1 at 1.49 Å)", "H1, H7, H12 and H13": "1 N at 1.03 to 1.04 Å, facing 1 O at 1.76 to 1.98 Å (N–H···O 139 to 173°)", "H2, H3, H6, H8, H9, H10 and H14": "1 C at 1.08 Å", "H4 and H5": "1 N at 1.05 Å, facing 1 O at 1.67 to 1.75 Å (N–H···O 163 to 165°)", "H11": "1 O at 1.01 Å, facing 1 O at 1.60 Å (O–H···O 151°)", "O1, O4 and O5": "1 S at 1.47 Å", "O2": "1 H at 1.01 Å and 1 C at 1.34 Å", "O3 and O6": "1 C at 1.25 to 1.28 Å", "N1 and N2": "3 H at 1.03 to 1.05 Å and 1 C at 1.45 to 1.46 Å", "S": "3 O at 1.47 Å and 1 C at 1.76 Å"}, "lowest_mixture_of_other_formulas": [{"formula": "C", "share_of_atoms": 0.347}, {"formula": "(NH4)2CO3·H2O", "space_group": "Pnma", "share_of_atoms": 0.236, "formation_energy_eV_per_atom": -0.855, "structure_is_from": "OQMD"}, {"formula": "H2O", "space_group": "R-3", "share_of_atoms": 0.208, "formation_energy_eV_per_atom": -1.067, "structure_is_from": "the Materials Project"}, {"formula": "(NH4)2SO4", "space_group": "Pna2_1", "share_of_atoms": 0.156, "formation_energy_eV_per_atom": -0.92, "structure_is_from": "the Materials Project"}, {"formula": "(NH4)2S5", "space_group": "P2_1/c", "share_of_atoms": 0.052, "formation_energy_eV_per_atom": -0.3, "structure_is_from": "the Materials Project"}], "energy_above_that_mixture_meV_per_atom": 169}, "structure": {"cell": {"a": 6.996, "b": 9.077, "c": 10.402, "alpha": 84.12, "beta": 81.83, "gamma": 77.63}, "sites": [["C", "2i", 0.0067, 0.3561, 0.4688], ["C", "2i", 0.057, 0.2006, 0.7739], ["C", "2i", 0.0608, 0.3439, 0.8058], ["C", "2i", 0.1741, 0.5541, 0.4906], ["C", "2i", 0.181, 0.4082, 0.4586], ["C", "2i", 0.2303, 0.1062, 0.7223], ["C", "2i", 0.2381, 0.3949, 0.7866], ["C", "2i", 0.3011, 0.0439, 0.0476], ["C", "2i", 0.3692, 0.9045, 0.9956], ["C", "2i", 0.4033, 0.941, 0.3513], ["C", "2i", 0.4112, 0.3017, 0.7367], ["C", "2i", 0.41, 0.1571, 0.7036], ["C", "2i", 0.4327, 0.1376, 0.0513], ["H", "2i", 0.0408, 0.793, 0.6526], ["H", "2i", 0.0739, 0.5842, 0.1539], ["H", "2i", 0.0801, 0.8389, 0.2166], ["H", "2i", 0.0749, 0.8516, 0.4947], ["H", "2i", 0.1593, 0.143, 0.4222], ["H", "2i", 0.1469, 0.0795, 0.0851], ["H", "2i", 0.2123, 0.2985, 0.1405], ["H", "2i", 0.2698, 0.8288, 0.9918], ["H", "2i", 0.3208, 0.3358, 0.4274], ["H", "2i", 0.3078, 0.5977, 0.485], ["H", "2i", 0.3617, 0.9192, 0.6618], ["H", "2i", 0.3728, 0.3747, 0.0376], ["H", "2i", 0.4409, 0.2972, 0.1796], ["H", "2i", 0.4502, 0.6602, 0.2785], ["O", "2i", 0.0465, 0.6702, 0.8214], ["O", "2i", 0.2213, 0.9686, 0.6914], ["O", "2i", 0.2506, 0.8874, 0.3758], ["O", "2i", 0.2988, 0.5592, 0.9615], ["O", "2i", 0.3937, 0.6338, 0.7345], ["O", "2i", 0.4083, 0.0777, 0.3685], ["N", "2i", 0.0133, 0.2034, 0.435], ["N", "2i", 0.3607, 0.2838, 0.106], ["S", "2i", 0.2446, 0.5768, 0.8285]], "relaxed_in": "r²SCAN+rVV10", "before_relaxation": {"source": "a measured one from the Crystallography Open Database", "space_group": "P-1", "cell": {"a": 6.98, "b": 9.157, "c": 10.849, "alpha": 84.62, "beta": 82.3, "gamma": 77.12}, "sites": [["C", "2i", 0.0033, 0.3583, 0.4686], ["C", "2i", 0.0565, 0.1985, 0.7729], ["C", "2i", 0.0594, 0.3405, 0.8041], ["C", "2i", 0.1758, 0.5505, 0.4899], ["C", "2i", 0.1793, 0.4066, 0.4581], ["C", "2i", 0.2298, 0.1047, 0.7232], ["C", "2i", 0.2359, 0.3914, 0.7852], ["C", "2i", 0.3014, 0.0444, 0.0464], ["C", "2i", 0.37, 0.9055, 0.9963], ["C", "2i", 0.4038, 0.9427, 0.3516], ["C", "2i", 0.4085, 0.2989, 0.7351], ["C", "2i", 0.4086, 0.1549, 0.7032], ["C", "2i", 0.4327, 0.1368, 0.0495], ["H", "2i", 0.041, 0.787, 0.639], ["H", "2i", 0.0599, 0.5958, 0.1621], ["H", "2i", 0.0645, 0.8358, 0.2133], ["H", "2i", 0.072, 0.84, 0.507], ["H", "2i", 0.143, 0.151, 0.417], ["H", "2i", 0.1654, 0.0756, 0.0779], ["H", "2i", 0.24, 0.297, 0.13], ["H", "2i", 0.2882, 0.8378, 0.9826], ["H", "2i", 0.3013, 0.3422, 0.4299], ["H", "2i", 0.3011, 0.5816, 0.4817], ["H", "2i", 0.343, 0.922, 0.669], ["H", "2i", 0.37, 0.364, 0.041], ["H", "2i", 0.425, 0.299, 0.165], ["H", "2i", 0.4713, 0.666, 0.2783], ["O", "2i", 0.0443, 0.665, 0.8171], ["O", "2i", 0.22, 0.9663, 0.6948], ["O", "2i", 0.2557, 0.8876, 0.382], ["O", "2i", 0.2911, 0.5541, 0.9549], ["O", "2i", 0.3917, 0.6262, 0.7408], ["O", "2i", 0.4047, 0.08, 0.3619], ["N", "2i", 0.0053, 0.2068, 0.4349], ["N", "2i", 0.3612, 0.2829, 0.103], ["S", "2i", 0.2413, 0.5718, 0.8274]]}}, "measured": ["Measured at 297 K: a = 6.980 Å, b = 9.157 Å, c = 10.849 Å, α = 84.62°, β = 82.30° and γ = 77.12° (Acta Crystallographica C, 2005; COD 2015094). The relaxed volume is 4.7% smaller. In the measured cell, the relaxed fractional coordinates put every atom but H within 0.12 Å of its measured place, and every H within 0.21 Å. A measured place of H is often rough, above all where it was found with X-rays, which hardly see H and put it too near the atom that it is bonded to."], "notes_on_the_results": {"notes": ["DFT reaches this structure both by itself and after a learned potential has taken the relaxation's first steps. No distortion of lower symmetry was looked for, except any that an order of spins or orbitals brings, so the crystal may be unstable against one.", "The strongest bonds, judged by their lengths, form separate C₆H₁₀N₂ and C₇H₄O₆S groups, and the shortest contact between those is H–O at 1.67 Å. Between atoms other than H it is O–N at 2.69 Å.", "No moments survive from a start with parallel spins.", "The band gap is indirect, from the zone-boundary point k = (0.5, 0, 0.5) to the zone-boundary point k = (0.5, 0.5, 0). The least direct gap lies at a point near k = (0.37, 0.17, −0.05). Here k is in the reciprocal axes of the conventional cell."]}, "run_times": {"relaxation_and_ground_state": ["The learned potential PET-MAD, first guess at the structure, which DFT may not use (72 atoms): 53 s on 4 vCPUs (AMD EPYC).", "r²SCAN+rVV10 single point, 2 runs (72 atoms, 18 k-points, spin-polarised): 11 to 29 s each on 16 vCPUs.", "r²SCAN+rVV10 relaxation, 5 runs (72 atoms): from 11 s (18 k-points, 2 steps) to 60 s (18 k-points, 12 steps) on 16 vCPUs, summing to 2.4 min.", "r²SCAN+rVV10 single point with band energies, 3 runs (72 atoms, 18 k-points): from 11 s (bands at 15 k-points) to 43 s (bands at 96 k-points) on 16 vCPUs, summing to 71 s.", "Together these used 71 vCPU-minutes."]}}